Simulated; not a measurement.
{"material": "amorphous SiO₂/largely crystalline HfO₂ with an oxide layer of 75% V and 25% W", "family": "dipole layers between amorphous silica and largely crystalline hafnia", "design": {"dopant": "W", "codopant": "V", "share": 75}, "added_cations_1e14_per_cm2": {"V": 5.44, "W": 1.81}, "method": "Learned potentials made this structure. NEP89 quenched the two films, and PET-MAD relaxed them, and then, with every mass set to 25 u, melted the middle of the stack at 5000 K, held it at 3200 K for 4.5 ps, cooled it to 1400 K in 9 ps and then to 100 K, and relaxed it. r²SCAN at 500 eV (PAW, Γ point, dipole correction) then relaxed it for up to 12 steps, towards 0.12 eV/Å. Atoms tagged 0 stayed where the potentials put them, and those tagged 2 moved as one body. The undoped stacks' and crystalline oxides' values were calculated beforehand in the DFT code, with the same PAW files. A threshold shift is the vacuum step of a blank, which is the same stack with a layer of HfO₂, less this stack's.", "check_against_measurements": "This method missed its check: for six elements, differences between mean shifts were 0.32 V off, where 0.25 was allowed and predicting no change gives 0.44. That supports a large change's direction, and not its size. The other quantities are unchecked. No measured shift was compared for V. No measured shift was compared for W.", "limits": "There is no silicon channel, gate metal or fixed charge, and the layer was put at the interface by hand. The potentials have no explicit long-range electrostatics. PET-MAD's energies favour large dipoles more than r²SCAN's do, so it probably exaggerates differences between layers. The slab's free faces can set its gap. The melt's height is fixed by an assumed volume for each oxide, which the added thickness mostly repeats.", "note": "This is one small glass. Its step scatters from glass to glass by 0.6 to 1.2 V, depending on the layer, so only the mean of many is a prediction. A state's shares are as the DFT code divides it among the atoms, and another division would give other shares.", "zero_of_the_shifts": "The blank only adds HfO₂ to HfO₂, which should shift nothing, yet its vacuum step lies 0.26 ± 0.05 V from that of the stack with no layer, for an unknown cause. So the zero of these shifts is unsure by about that much, and those from the blank were mostly more negative than the measured ones. This layer's mean shift is negative from the blank and positive from the stack with no layer, so the calculation doesn't show which way it moves a threshold.", "threshold_shift_of_all_cells_V": {"mean": -0.19, "standard_error": 0.072, "cells": 119, "mean_from_the_stack_with_no_layer": 0.081}, "r2SCAN": {"vacuum_step_hafnia_less_silica_eV": -1.37, "slab_gap_eV": 2.081, "highest_filled_state_shares": {"O": 0.95, "Si": 0.0, "Hf": 0.03, "V": 0.02, "W": 0.0}, "lowest_empty_state_shares": {"O": 0.23, "Si": 0.0, "Hf": 0.03, "V": 0.74, "W": 0.0}, "threshold_shift_V": -0.174, "largest_force_left_eV_per_angstrom": 0.066, "dopants": {"V": {"effective_coordination_number": 3.68, "oxygen_bond_angstrom": 1.72, "share_of_its_oxygens_on_Si": 0.04, "share_of_its_oxygens_on_Hf": 0.75}, "W": {"effective_coordination_number": 4.77, "oxygen_bond_angstrom": 1.842, "share_of_its_oxygens_on_Si": 0.2, "share_of_its_oxygens_on_Hf": 0.6}}, "Si_O_Si_bridges": 45, "oxygens_on_one_Si": 6, "O_O_bonds": 0}, "structure_from_the_learned_potentials": {"cell_angstrom": [10.5, 10.5, 30.0], "elements": "O Si Si Si O O O Si O O O O O O O Si O O Si Si O O Si O O Si O O Si O Si O Si O Si O O O Si O O O O O Si Si O O O Si O O O O Si O O Si O O O O O Si O Si O Si Si Si O O O O O Hf O Hf O O Hf Hf Hf Hf Hf O O O Hf O O O O Hf O Hf O O O O O O O O O O O O O Hf O Hf Hf O Hf Hf O O O O Hf Hf O O O Hf O O Hf O Hf Hf Hf O O O Hf O O O O Hf O O O V O O V O O W O O O O O V O O O V O V O O O O O V O W O", "tags": "11101010011010101100010010001110100001111110111101101010100001010011101011112111111121212122222122121222122212212221111121112221112222112212212111111111111111111111111111111", "positions_angstrom": [[0.342, 7.708, 12.825], [5.703, 9.437, 10.06], [1.582, 6.705, 13.064], [6.634, 8.382, 7.397], [3.568, 9.015, 14.439], [3.826, 2.789, 8.712], [6.672, 10.02, 11.247], [9.465, 2.589, 8.165], [0.504, 2.255, 7.701], [8.258, 7.44, 12.149], [2.068, 7.716, 9.745], [0.215, 10.23, 7.659], [4.736, 8.136, 10.458], [9.564, 5.928, 5.978], [4.545, 0.034, 9.656], [0.152, 10.073, 6.023], [9.976, 3.653, 11.568], [4.723, 4.192, 10.698], [8.408, 1.641, 5.728], [4.251, 2.934, 7.172], [5.741, 6.997, 7.399], [2.861, 9.678, 11.415], [5.97, 5.375, 7.32], [7.142, 5.053, 6.256], [7.37, 3.447, 10.678], [5.689, 0.572, 5.99], [8.088, 7.968, 6.854], [10.138, 7.206, 8.288], [8.748, 2.72, 11.054], [1.258, 5.175, 12.643], [6.273, 4.575, 10.382], [8.391, 1.663, 7.363], [3.515, 3.22, 10.257], [6.766, 9.087, 8.839], [2.854, 0.858, 6.036], [1.548, 0.157, 5.364], [4.211, 0.313, 5.32], [1.659, 0.769, 9.822], [0.469, 7.288, 9.662], [4.974, 5.789, 18.311], [6.611, 5.703, 11.475], [9.166, 9.788, 12.431], [2.037, 3.866, 10.468], [4.683, 4.481, 6.873], [9.594, 8.306, 12.004], [3.154, 8.141, 10.932], [3.09, 3.032, 19.416], [9.346, 2.102, 9.683], [3.076, 2.492, 6.111], [0.76, 6.494, 15.853], [0.309, 5.803, 10.288], [6.43, 4.784, 8.756], [10.109, 8.378, 10.48], [9.149, 4.119, 7.768], [7.078, 6.545, 12.778], [2.651, 0.53, 7.646], [2.874, 7.174, 12.199], [9.586, 7.378, 6.755], [9.504, 0.503, 5.33], [8.792, 3.213, 5.329], [6.974, 1.133, 5.139], [3.548, 1.867, 11.166], [6.045, 9.573, 6.484], [3.16, 0.458, 10.463], [5.433, 1.809, 7.027], [8.686, 4.574, 6.274], [8.276, 1.59, 12.086], [7.757, 0.081, 12.345], [0.776, 4.572, 11.224], [1.196, 0.878, 8.28], [8.645, 2.692, 17.137], [10.424, 8.464, 5.857], [7.935, 2.473, 21.188], [6.666, 3.513, 18.948], [10.343, 5.456, 18.995], [10.182, 9.322, 20.747], [10.184, 1.264, 23.045], [6.708, 4.183, 20.763], [4.78, 7.755, 21.194], [4.492, 1.754, 17.297], [3.171, 9.315, 20.755], [0.055, 4.127, 20.76], [1.447, 1.365, 19.484], [8.671, 6.685, 19.472], [6.684, 5.043, 24.434], [6.694, 6.276, 19.993], [4.936, 8.995, 24.798], [4.549, 5.043, 20.665], [4.936, 7.627, 23.328], [1.505, 7.88, 21.148], [3.18, 3.793, 22.848], [6.684, 6.511, 23.039], [10.188, 3.792, 22.851], [10.184, 5.042, 24.437], [3.182, 1.264, 23.043], [4.941, 10.35, 18.315], [4.931, 3.746, 24.799], [1.437, 8.992, 24.8], [8.634, 4.937, 20.707], [10.183, 6.512, 23.044], [6.559, 0.962, 18.699], [1.436, 3.745, 24.811], [1.433, 0.934, 24.86], [8.434, 0.938, 24.859], [1.804, 5.138, 20.671], [8.431, 6.19, 24.857], [6.691, 3.79, 22.851], [4.935, 0.936, 24.852], [8.783, 7.71, 21.142], [4.935, 2.377, 23.327], [6.692, 9.04, 22.845], [10.168, 8.986, 17.278], [1.434, 7.626, 23.325], [1.433, 6.188, 24.858], [8.435, 7.629, 23.326], [5.274, 7.978, 15.155], [9.832, 7.193, 15.463], [1.398, 10.455, 20.996], [7.422, 8.289, 15.169], [3.278, 7.864, 19.244], [10.184, 10.289, 24.431], [1.582, 6.752, 19.331], [8.508, 10.329, 20.666], [0.956, 9.601, 15.649], [3.186, 6.512, 23.043], [6.687, 10.292, 24.43], [10.186, 9.041, 22.844], [1.824, 6.697, 14.65], [10.063, 3.998, 17.504], [1.428, 2.582, 21.251], [1.434, 2.379, 23.334], [8.436, 2.381, 23.332], [3.183, 10.288, 24.43], [8.439, 3.746, 24.809], [5.77, 7.292, 13.364], [8.543, 5.294, 17.016], [3.183, 5.041, 24.435], [6.688, 1.263, 23.04], [5.092, 10.248, 20.494], [4.936, 6.189, 24.861], [8.438, 8.995, 24.801], [6.865, 0.794, 20.704], [3.184, 9.04, 22.843], [3.111, 0.244, 19.191], [2.862, 1.321, 14.894], [2.576, 10.003, 15.384], [3.785, 7.016, 16.255], [7.045, 10.497, 13.802], [6.933, 2.674, 17.406], [1.092, 7.369, 17.202], [8.448, 7.731, 17.613], [3.133, 2.354, 16.357], [8.802, 10.171, 16.266], [6.185, 6.37, 16.129], [2.526, 5.416, 17.979], [3.575, 4.033, 15.942], [7.82, 5.833, 14.11], [3.906, 5.559, 17.062], [6.806, 1.317, 16.047], [4.984, 2.656, 21.242], [1.621, 2.27, 17.28], [3.458, 3.776, 20.848], [10.496, 2.883, 19.193], [7.271, 10.311, 15.562], [0.603, 4.898, 16.091], [3.262, 10.006, 16.867], [6.266, 3.728, 16.422], [0.176, 10.418, 18.659], [5.76, 9.598, 16.389], [5.206, 7.134, 19.633], [5.766, 8.421, 18.757], [7.97, 6.615, 15.847], [10.363, 7.993, 19.208]]}, "structure_after_r2SCAN": {"cell_angstrom": [10.5, 10.5, 30.0], "elements": "O Si Si Si O O O Si O O O O O O O Si O O Si Si O O Si O O Si O O Si O Si O Si O Si O O O Si O O O O O Si Si O O O Si O O O O Si O O Si O O O O O Si O Si O Si Si Si O O O O O Hf O Hf O O Hf Hf Hf Hf Hf O O O Hf O O O O Hf O Hf O O O O O O O O O O O O O Hf O Hf Hf O Hf Hf O O O O Hf Hf O O O Hf O O Hf O Hf Hf Hf O O O Hf O O O O Hf O O O V O O V O O W O O O O O V O O O V O V O O O O O V O W O", "tags": "11101010011010101100010010001110100001111110111101101010100001010011101011112111111121212122222122121222122212212221111121112221112222112212212111111111111111111111111111111", "positions_angstrom": [[0.407, 7.735, 12.787], [5.714, 9.45, 10.054], [1.63, 6.712, 13.021], [6.634, 8.382, 7.397], [3.656, 9.064, 14.34], [3.826, 2.789, 8.712], [6.689, 10.027, 11.239], [9.465, 2.589, 8.165], [0.504, 2.255, 7.701], [8.345, 7.397, 12.069], [2.104, 7.727, 9.688], [0.215, 10.23, 7.659], [4.759, 8.144, 10.432], [9.564, 5.928, 5.978], [4.557, 0.049, 9.657], [0.152, 10.073, 6.023], [9.976, 3.682, 11.546], [4.734, 4.182, 10.701], [8.408, 1.641, 5.728], [4.251, 2.934, 7.172], [5.741, 6.997, 7.399], [2.868, 9.667, 11.391], [5.97, 5.375, 7.32], [7.142, 5.053, 6.256], [7.367, 3.418, 10.66], [5.689, 0.572, 5.99], [8.088, 7.968, 6.854], [10.138, 7.206, 8.288], [8.759, 2.728, 11.042], [1.272, 5.178, 12.64], [6.282, 4.563, 10.376], [8.391, 1.663, 7.363], [3.519, 3.22, 10.255], [6.766, 9.087, 8.839], [2.854, 0.858, 6.036], [1.548, 0.157, 5.364], [4.211, 0.313, 5.32], [1.662, 0.774, 9.82], [0.502, 7.311, 9.636], [5.074, 5.857, 18.234], [6.646, 5.683, 11.468], [9.173, 9.775, 12.431], [2.041, 3.872, 10.46], [4.683, 4.481, 6.873], [9.65, 8.318, 11.969], [3.177, 8.141, 10.887], [3.18, 3.1, 19.318], [9.359, 2.102, 9.68], [3.076, 2.492, 6.111], [0.832, 6.517, 15.783], [0.344, 5.839, 10.295], [6.43, 4.784, 8.756], [10.176, 8.43, 10.453], [9.149, 4.119, 7.768], [7.154, 6.546, 12.738], [2.651, 0.53, 7.646], [2.915, 7.145, 12.132], [9.586, 7.378, 6.755], [9.504, 0.503, 5.33], [8.792, 3.213, 5.329], [6.974, 1.133, 5.139], [3.544, 1.867, 11.166], [6.045, 9.573, 6.484], [3.163, 0.46, 10.458], [5.433, 1.809, 7.027], [8.686, 4.574, 6.274], [8.316, 1.59, 12.077], [7.779, 0.086, 12.324], [0.788, 4.591, 11.215], [1.196, 0.878, 8.28], [8.74, 2.74, 17.046], [10.424, 8.464, 5.857], [8.018, 2.53, 21.127], [6.786, 3.538, 18.907], [10.431, 5.5, 18.926], [10.254, 9.377, 20.673], [10.272, 1.328, 22.971], [6.815, 4.263, 20.694], [4.87, 7.811, 21.122], [4.47, 1.796, 17.234], [3.238, 9.376, 20.685], [0.154, 4.196, 20.694], [1.518, 1.417, 19.422], [8.759, 6.738, 19.391], [6.772, 5.106, 24.359], [6.786, 6.323, 19.907], [5.023, 9.058, 24.724], [4.648, 5.084, 20.597], [5.023, 7.69, 23.253], [1.579, 7.954, 21.065], [3.267, 3.856, 22.773], [6.771, 6.574, 22.965], [10.275, 3.856, 22.776], [10.271, 5.105, 24.362], [3.269, 1.327, 22.968], [5.002, 10.384, 18.242], [5.018, 3.809, 24.724], [1.524, 9.055, 24.725], [8.728, 5.008, 20.645], [10.27, 6.575, 22.969], [6.604, 1.016, 18.616], [1.523, 3.808, 24.736], [1.52, 0.998, 24.786], [8.521, 1.002, 24.785], [1.887, 5.215, 20.582], [8.518, 6.253, 24.783], [6.778, 3.854, 22.776], [5.022, 1.0, 24.778], [8.872, 7.769, 21.062], [5.022, 2.44, 23.252], [6.779, 9.104, 22.77], [10.254, 9.041, 17.208], [1.521, 7.69, 23.25], [1.52, 6.252, 24.783], [8.522, 7.692, 23.251], [5.35, 8.042, 15.077], [9.901, 7.183, 15.364], [1.465, 10.53, 20.937], [7.512, 8.342, 15.122], [3.372, 7.913, 19.175], [10.271, 10.352, 24.356], [1.67, 6.804, 19.249], [8.581, 10.398, 20.575], [1.035, 9.604, 15.583], [3.273, 6.576, 22.969], [6.774, 10.355, 24.355], [10.274, 9.104, 22.769], [1.912, 6.73, 14.599], [10.168, 4.02, 17.448], [1.559, 2.669, 21.179], [1.521, 2.443, 23.26], [8.523, 2.444, 23.258], [3.27, 10.351, 24.355], [8.526, 3.81, 24.734], [5.865, 7.336, 13.311], [8.621, 5.337, 16.977], [3.27, 5.104, 24.36], [6.775, 1.326, 22.965], [5.155, 10.305, 20.411], [5.023, 6.252, 24.786], [8.525, 9.058, 24.726], [6.936, 0.864, 20.62], [3.271, 9.103, 22.768], [3.165, 0.29, 19.108], [2.902, 1.336, 14.888], [2.658, 10.006, 15.333], [3.866, 7.088, 16.191], [7.057, 10.53, 13.779], [7.029, 2.71, 17.345], [1.152, 7.399, 17.13], [8.53, 7.78, 17.531], [3.159, 2.459, 16.283], [8.906, 10.229, 16.183], [6.257, 6.424, 16.058], [2.617, 5.461, 17.892], [3.666, 4.114, 15.829], [7.879, 5.849, 14.073], [3.999, 5.622, 16.981], [6.863, 1.346, 16.03], [5.053, 2.683, 21.159], [1.636, 2.404, 17.208], [3.572, 3.798, 20.768], [10.557, 2.925, 19.162], [7.355, 10.344, 15.525], [0.695, 4.924, 16.034], [3.342, 9.919, 16.814], [6.308, 3.769, 16.404], [0.265, 10.471, 18.582], [5.848, 9.63, 16.346], [5.293, 7.193, 19.559], [5.871, 8.474, 18.692], [8.045, 6.656, 15.811], [10.439, 8.049, 19.131]]}, "run_times": ["melt and quench of 2 cells with the learned potential PET-MAD, 64 runs (173 atoms): 3,516 to 6,441 s each on 4 vCPUs (AMD EPYC).", "r²SCAN relaxation, 128 runs (173 atoms): 107 to 1,546 s each on 16 vCPUs (AMD EPYC, Intel Xeon).", "HSE06 single point, 4 runs (173 atoms): 647 to 3,188 s each on 16 vCPUs (AMD EPYC, Intel Xeon)."]}